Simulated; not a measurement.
{"formula": "MgMnBr4", "space_group": "P2/m", "property": "band gap", "method": {"name": "HSE06, without phonons or spin–orbit coupling", "program": "dft"}, "notes": ["Whether the gap is direct is judged in the zone of the magnetic cell, which is twice as large as the crystal's primitive cell and folds its bands.", "Excitations within a partly filled d shell can absorb light far below this gap.", "The remaining notes are on the crystal's structure and ground state.", "r²SCAN+U+rVV10 can choose the wrong magnetic order, or give one to a crystal that really has none."], "values": {"band_gap_eV": 4.47, "gap_type": "indirect, but nearly direct", "least_direct_gap_eV": 4.49, "sizes_of_the_largest_moments_within_atomic_spheres_μB": {"Mn": 4.56}}, "structure": {"cell": {"a": 6.66, "b": 3.844, "c": 6.255, "beta": 90}, "sites": [["Mg", "1a", 0, 0, 0], ["Mn", "1e", 0.5, 0.5, 0], ["Br", "2m", 0.3311, 0, 0.242], ["Br", "2n", 0.1643, 0.5, 0.7596]], "relaxed_in": "r²SCAN+U+rVV10 (U = 1.7 eV on Mn)", "starting_structure": "a calculated one from the Alexandria database"}, "ground_state": {"method": "r²SCAN+U+rVV10", "program": "dft", "energy_above_hull_meV_per_atom": 0, "band_gap_eV": 3.8, "magnetic_order": "antiferromagnetic"}, "notes_on_the_results": {"on_the_method": {"known_error": "We have no test on such salts of divalent manganese, and in our tests on ten ionic halides without moments, to which it gave 4 to 6 eV, HSE06 was 1.1 to 2.6 eV narrower than the measured band gap."}}, "run_times": {"this_property": ["HSE06 single point with band energies (12 atoms, 20 k-points, bands at 7 k-points, spin-polarised): 17 s on 16 vCPUs (AMD EPYC)."]}}